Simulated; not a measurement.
{"series": "The residual resistivity of PtAl (B20) as it loses its order", "what_changes": "the long-range chemical order, and lastly the lattice", "about": "These values are gathered from the members' own records, and the series may have further members that aren't given here. A pair of members is compared in the methods that have both. The methods disagree on it if two put it in opposite orders, each by more than any stated margin, and it's otherwise too close to tell if one is within that margin. Signs are counted likewise. A percentage is null where the mean size is within the margin. Agreement between methods doesn't show that they're right.", "quantities": [{"quantity": "the residual resistivity, in µΩ·cm", "methods_and_checks": [{"for": ["an order of 0.75", "an order of 0.00"], "about": "The Kubo–Greenwood formula on plane-wave DFT in VASP, with our own extrapolation from an added scattering rate η to none, in three random supercells of about 200 sites, with their atoms at rest after relaxations by a learned potential and then PBEsol. The cells' scatter leaves a value unsure by several per cent or more, in all the methods alike, so close members' order is unsure. We didn't calculate whether a crystal would hold so much disorder. We compared about 680 of our results with about 3 defects for each 100 sites, in PBEsol, with the dilute limit by another method and program, which they needn't match exactly. In hosts with ample carriers, about 530 defects with no spin gave a median of 0.99 times that limit, with four fifths between 0.78 and 1.22 times, and all between 0.3 and 2.5. Another 70 weak scatterers, whose limit is under 5 µΩ·cm, gave 0.8 to 2.3 times, and 34 that were run with spin 0.2 to 1.9. In semimetals and other hosts with few carriers, 46 gave 0.1 to 3.3 times. That leaves out the cases that we call unresolved and ten whose guests lay in another place, and no larger amount was compared. The functionals share these errors, so their spread is no bound on them. This method narrowly passed its lab check on crystals. r²SCAN (or PBEsol, for three with moments) was off by a factor of 1.32 on average, where our limit for passing is 1.35, against the measured residual resistivities of 21 crystals with 2 to 26% of vacancies or solutes. It gave 0.6 to 1.3 times the measured value, but 3.5 times for one nitride whose perfect crystal is unstable. It put in the right order all ten pairs that differ only in amount, and whose measured values differ by over 20%. None had interstitials or exchanged atoms, and none was of NiAl, TiN, Ru, Mo, Rh or Ir."}, {"for": ["amorphous"], "about": "The Kubo–Greenwood formula on plane-wave DFT in VASP, with our own extrapolation from an added scattering rate η to none, in three glasses of about 140 atoms that a learned potential quenched, with their atoms at rest after relaxations by a learned potential and then PBEsol. The cells' scatter leaves a value unsure by several per cent or more, in all the methods alike, so close members' order is unsure. We haven't tested the size of the glass's cell, or the speed of its quench. This method missed its lab check on glasses. r²SCAN (or PBEsol, for one with moments) was off by a factor of 1.5 on average, where our limit for passing is 1.35, against the measured resistivities of 14 amorphous alloys of transition metals with Si, Al or N. It was too low for 12 of them, and sevenfold too low for the richest in Si. It also put two of Ti with Si in the wrong order, among three pairs that differ only in composition. All were of two elements, only one had N, and none had Cu, Ru, Rh, Ir, B, C, O or two transition metals."}], "members": [{"member": "an order of 0.75", "note": "The perfect crystal should give zero, but gives 15 µΩ·cm in PBEsol and 14 µΩ·cm in LDA, as the fit can take low transitions between a crystal's own bands for scattering. This value may be too high by about as much. The perfect crystal has few or slow carriers, which so few k-points sample poorly, so with few or weak defects the value may be off severalfold. Spin–orbit coupling, which these values lack, raised the resistivity of a lone defect of their sort by 39% in our other runs.", "r²SCAN": 151.0, "PBEsol": 147.0, "LDA": 146.0}, {"member": "an order of 0.00", "note": "In the relaxation up to 86% of a cell's atoms on sites moved by over 0.6 Å, so the lattice has partly rebuilt itself, and the name says only how it began. A cell changed its shape by 9%, which a film's surroundings might not allow. A relaxation stopped early, with forces of up to 0.24 eV/Å and pressures of up to 0.0 GPa.", "r²SCAN": 136.0, "PBEsol": 133.0, "LDA": 132.0}, {"member": "amorphous", "r²SCAN": 134.0, "PBEsol": 132.0, "LDA": 130.0}], "agreement": {"margin": 2.0, "all methods": {"on_each_member's_sign": {"agree": 3, "disagree": 0}, "on_each_pair's_order": {"agree": 2, "disagree": 0, "too_close_to_tell": 1}}, "PBEsol against r²SCAN": {"on_each_member's_sign": {"agree": 3, "disagree": 0}, "on_each_pair's_order": {"agree": 2, "disagree": 0, "too_close_to_tell": 1}, "mean_difference": -3.0, "mean_absolute_difference_as_percent_of_the_mean_size": 2.1, "mean_absolute_difference_in_changes_between_members_as_percent_of_their_mean_size": 11.8}, "LDA against r²SCAN": {"on_each_member's_sign": {"agree": 3, "disagree": 0}, "on_each_pair's_order": {"agree": 2, "disagree": 0, "too_close_to_tell": 1}, "mean_difference": -4.33, "mean_absolute_difference_as_percent_of_the_mean_size": 3.1, "mean_absolute_difference_in_changes_between_members_as_percent_of_their_mean_size": 5.9}}}]}